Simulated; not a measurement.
{"formula": "Cr7C3", "space_group": "Pnma", "property": "relaxed structure and ground state", "method": {"name": "AM05", "program": "VASP 6.6.1", "in_general": "The crystal is relaxed with density functional theory in VASP, a plane-wave PAW code, using AM05, a GGA functional, with spin. DFT starts from a learned potential's guess (PET-MAD or PET-OMat) where that lies near the starting structure, and from the starting structure too where the guess goes far. A few collinear magnetic orders are tried wherever a moment survives, and the relaxation keeps the starting symmetry unless such an order lowers it. All this is at 0 K, for perfectly ordered crystals, without zero-point energy, spin–orbit coupling, a Hubbard U or long-range dispersion forces. VASP gives the energies, forces and stresses, and our own optimiser moves the atoms and the cell, with the stress corrected for the finite cutoff."}, "values": {"volume_Å3_per_atom": 9.05, "density_g_per_cm3": 7.34, "band_gap_eV": 0.0, "magnetic_order": "none"}, "structure": {"cell": {"a": 4.433, "b": 6.851, "c": 11.922}, "sites": [["Cr", "4c", 0.0554, 0.25, 0.1265], ["Cr", "4c", 0.236, 0.25, 0.7054], ["Cr", "4c", 0.2538, 0.25, 0.9172], ["Cr", "8d", 0.0591, 0.0652, 0.3122], ["Cr", "8d", 0.2494, 0.0666, 0.5226], ["C", "4c", 0.4664, 0.25, 0.0622], ["C", "8d", 0.0285, 0.0345, 0.8429]], "relaxed_in": "AM05", "starting_structure": "a measured one from the Crystallography Open Database", "before_relaxation": {"space_group": "Pnma", "cell": {"a": 4.526, "b": 7.01, "c": 12.142}, "sites": [["Cr", "4c", 0.057, 0.25, 0.126], ["Cr", "4c", 0.25, 0.25, 0.706], ["Cr", "4c", 0.261, 0.25, 0.916], ["Cr", "8d", 0.056, 0.064, 0.311], ["Cr", "8d", 0.25, 0.065, 0.521], ["C", "4c", 0.459, 0.25, 0.062], ["C", "8d", 0.028, 0.029, 0.842]]}}, "measured": ["Measured at an unlisted temperature: a = 4.526 Å, b = 7.010 Å and c = 12.142 Å (Annales de Chimie (Paris) 5, 461, 1970; COD 1009019). The relaxed volume is 6.0% smaller. In the measured cell, the relaxed fractional coordinates put every atom within 0.07 Å of its measured place."], "notes_on_the_results": {"notes": ["Relaxed Cr₇C₃: space group Pnma, 40 atoms in the primitive cell, 9.05 Å³ per atom, 7.34 g/cm³", "Neighbours: Cr1 and Cr4 have 3 C at 1.98 to 2.02 Å and 11 Cr at 2.53 to 2.67 Å [more C from 2.72 Å]. Cr2 and Cr5 have 4 C (2 at 2.04 to 2.05 and 2 at 2.39 to 2.46 Å, the nearest two 92 to 146° apart) and 11 Cr at 2.45 to 2.72 Å. Cr3 has 3 C (1 at 1.97 and 2 at 1.99 Å) and 12 Cr at 2.51 to 2.72 Å. C1 and C2 have 8 Cr (6 at 1.97 to 2.05 and 2 at 2.39 to 2.46 Å).", "Elemental C couldn't be calculated in AM05, so there is no formation energy.", "Magnetism: no moments. No lower state came from starting with parallel or opposed spins.", "Band gap (AM05): none, so it is a metal. The density of states at the Fermi level, averaged over about 0.1 eV, is 0.82 per eV per atom."]}, "run_times": {"this_calculation": ["The learned potential PET-OMat, first guess at the structure, which DFT may not use (40 atoms): 16 s on 4 vCPUs (AMD EPYC).", "VASP, AM05 single point, 16 runs: from 6.5 min (40 atoms, 72 k-points, light settings) to 86 min (80 atoms, 40 k-points, spin-polarised, light settings) on 32 vCPUs, summing to 6.0 h.", "The learned potential PET-OMat, finite-difference Hessian to precondition DFT's relaxation (40 atoms): 11 s on 4 vCPUs (Intel Xeon).", "VASP, AM05 relaxation (40 atoms, 60 k-points, 4 steps): 19 min on 32 vCPUs (Intel Xeon).", "VASP, AM05 single point with band energies (40 atoms, 120 k-points, bands at 90 k-points): 44 min on 32 vCPUs (Intel Xeon).", "Together these used 225 vCPU-hours."]}}